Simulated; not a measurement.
{"step": "cyclo[CH2CH2CHCHCH2CHCHCH]* → cyclo[CH2CHCHCH2CHCHCHCH]* + H*", "face": "Cu(111)", "about": "Part of a network of reactions for the thermal atomic layer deposition of Cu on itself. The slab was cut from the crystal at rev-vdW-DF2's lattice (a = 3.608 Å), and is 6.2 Å thick, with its lowest 50% of atoms held. In rev-vdW-DF2's tests of this slab with Cl, CO and an adatom, a finer k-mesh than the energies' moved an energy of adsorption by up to 0.02 eV (1.4%), a wider cell (where the site was the same) by 0.03 eV (2.2%), and more held layers by 0.04 eV (3.0%), where the percentages are of those energies' mean size.", "method": "Plane-wave PAW DFT in our DFT code. rev-vdW-DF2 made the structures and vibrations, from starts that learned potentials proposed, and r²SCAN+rVV10, optB88-vdW and RPBE are single points on those structures. optB88-vdW is close kin to rev-vdW-DF2, so their agreement shows little, and RPBE has no dispersion, so it binds large fragments too weakly. A star marks what is adsorbed. Each fragment is alone in its cell on a clean face, where a film that grows is crowded and rough. Energies are electronic, with no zero-point energy unless they say so. The slab is Cu64, with its lowest 32 atoms held, in a cell of 0.90 nm² by 25 Å, with a dipole correction. Its k-mesh is 2×2 shifted for structures and 4×4 shifted for energies, which are extrapolated from a Gaussian smearing of 0.2 eV. Each energy had a search for lower electronic states. rev-vdW-DF2's also tested for a magnet, and the other methods have spin only where it found one. Wavenumbers are with the slab held still, so by the reduced mass the stretch of a bond to one of its atoms is too low, by up to about half where that atom is much the lighter. Reactants and products are each at their lowest found, and apart, from runs that aren't among those timed here. Atoms count as bonded within 1.22 times the sum of their covalent radii plus 0.1 Å, and hollows of different stacking aren't told apart.", "search": "The learned potential PET-MAD began 18 scans and 40 guesses with the bonds half made, and refined the lowest, which it also tried at 24 other places. Another learned potential climbed from 32 copies of the lowest tops. DFT tried 3 of the lowest paths, and a lower one may exist. Moves between sites and conformers are taken to be faster than the step. One calculator jumped between all these structures, which is the likely cause of any warning on its trajectory's energy.", "known_errors": ["Against 15 barriers of small molecules on Ru, Rh, Ir and NiAl, derived from measurements (three are those of functionals that match molecular beams, one of them RPBE), the mean absolute error was 0.41 eV (46% of the mean size) in rev-vdW-DF2, 0.50 (55%) in r²SCAN+rVV10, 0.35 (39%) in optB88-vdW and 0.16 (18%) in RPBE. On average rev-vdW-DF2 put the 7 from the gas 0.56 eV (77%) too low, the 5 splittings on the surface 0.29 eV (31%) too low and the 3 recombinations 0.28 eV (22%) too high. In rev-vdW-DF2, 29 differences between them of over 0.2 eV (0.87 on average) were 58% off, and 86% had the right sign. So rev-vdW-DF2 missed our pass mark (0.2 eV and 25%, with differences under 50% off and 85% right in sign). RPBE met it. Trends between faces are barely tested. No measured case had a halogen, a precursor or a large ligand, or was on Mo or a silicide.", "A random 162 steps were searched again on PET-MAD alone, about three times as hard and from another seed. In rev-vdW-DF2 its top was over 0.1 eV lower (about 14% of a typical barrier) in 24, and that much higher in 11. Only 10 of the lower ones were converged saddles that lead to the products, and those were at most 0.5 eV lower.", "As a test of the program alone, VASP made r²SCAN+rVV10 single points on the same structures for 1099 steps of smaller fragments without spin. Its barriers differed from our DFT code's by a mean 0.004 eV (0.6% of their mean size), and by at most 0.03."], "outcome": "The top is a saddle that was converged on DFT's forces, with a negative curvature along its mode. DFT relaxations from its two sides gave the structures before and after it. Those could stop at 0.05 eV/Å, so either may be a shelf and no true minimum.", "top_above_the_reactants_eV": {"rev-vdW-DF2": 0.87, "r²SCAN+rVV10": 0.74, "optB88-vdW": 0.99, "RPBE": 1.4, "range": "0.66 eV, 66% of their mean size (0.25 eV without RPBE)"}, "reaction_energy_eV": {"rev-vdW-DF2": 0.34, "r²SCAN+rVV10": 0.09, "optB88-vdW": 0.45, "RPBE": 0.9, "range": "0.81 eV, 182% of their mean size (0.36 eV without RPBE)", "signs": "agree"}, "rates": {"about": "By transition-state theory, at kT/h over the highest in free energy of the top and the two sides, with no tunnelling, diffusion or count of equivalent paths. Where two fragments meet, a constant is per site, and is to be multiplied by both coverages. The adsorbate's atoms vibrate harmonically on a rigid slab, with imaginary modes and those under 50 cm⁻¹ raised to that, which understates the entropy of what is loosely bound.", "°C": [200, 300, 400], "forward": {"rev-vdW-DF2_zero_point_change_to_the_top_eV": -0.19, "rev-vdW-DF2_prefactor_over_the_top_at_300_°C_per_s": "4.0e+12", "log10_rate_constant_per_s": {"rev-vdW-DF2": [5.3, 6.6, 7.6], "r²SCAN+rVV10": [6.7, 7.8, 8.6], "optB88-vdW": [4.1, 5.7, 6.8], "RPBE": [-0.3, 2.0, 3.6], "range": [7.0, 5.8, 5.0], "range_without_RPBE": [2.6, 2.1, 1.8]}}, "backward": {"rev-vdW-DF2_zero_point_change_to_the_top_eV": -0.04, "rev-vdW-DF2_prefactor_over_the_top_at_300_°C_per_s": "9.4e+12", "log10_rate_constant_per_s": {"rev-vdW-DF2": [7.6, 8.6, 9.3], "r²SCAN+rVV10": [6.4, 7.6, 8.5], "optB88-vdW": [7.6, 8.6, 9.3], "RPBE": [8.0, 8.9, 9.5], "range": [1.6, 1.3, 1.0], "range_without_RPBE": [1.2, 1.0, 0.8]}}}, "in_rev-vdW-DF2": {"apart": {"cyclo[CH2CH2CHCHCH2CHCHCH]*": "C to 1 Cu (×2)", "cyclo[CH2CHCHCH2CHCHCHCH]*": "C to 1 Cu (×6)", "H*": "H to 3 Cu"}, "along_the_path": {"before": {"eV_against_the_top_on_the_structures_mesh": -0.78, "parting_C15–H17_Å": 1.11, "bonded": "C to 1 Cu (×2)"}, "top": {"eV_against_the_top_on_the_structures_mesh": 0.0, "parting_C15–H17_Å": 1.59, "bonded": "C to 1 Cu (×5); H to 2 Cu"}, "after": {"eV_against_the_top_on_the_structures_mesh": -0.29, "parting_C15–H17_Å": 2.43, "bonded": "C to 1 Cu (×4); H to 3 Cu"}}, "at_the_top": {"bonds_to_the_slab_Å": {"C1–Cu(s)": [2.3], "C3–Cu(s)": [2.21], "C8–Cu(s)": [2.34], "C15–Cu(s)": [2.38], "H17–Cu(s)": [1.71, 1.85], "C18–Cu(s)": [2.33]}, "own_bonds_Å": {"C1–C3": 1.4, "C3–C5": 1.51, "C5–C8": 1.5, "C8–C10": 1.37, "C10–C12": 1.5, "C12–C15": 1.52, "C1–C18": 1.44, "C15–C18": 1.43}, "bader_charge_e": -0.33, "bader_charges_e": {"C1": -0.1, "C3": -0.1, "C5": 0.05, "C8": -0.09, "C10": -0.09, "C12": 0.06, "C15": -0.06, "C18": -0.12}, "work_function_eV": {"clean": 5.02, "with_it": 3.65}, "d_band_centre_of_the_bonded_atoms_when_clean_eV": -2.44, "largest_move_of_a_slab_atom_Å": 0.22, "wavenumbers_cm-1": "932i 60 69 73 117 145 177 199 216 272 289 387 466 488 526 606 662 699 725 764 784 802 828 863 900 919 921 995 1030 1052 1060 1172 1179 1215 1229 1248 1274 1314 1329 1345 1375 1398 1403 1415 1442 1478 1555 2826 2871 2960 2969 2970 2973 2997 3006 3018 3021", "structure_Å": "C1 0.00 0.00 2.28; H2 0.68 0.86 2.23; C3 -1.35 0.37 2.38; H4 -1.48 1.45 2.50; C5 -2.52 -0.40 2.96; H6 -3.39 0.28 2.92; H7 -2.30 -0.56 4.04; C8 -2.95 -1.72 2.38; H9 -4.03 -1.79 2.16; C10 -2.26 -2.89 2.45; H11 -2.82 -3.81 2.25; C12 -0.93 -3.08 3.13; H13 -0.81 -4.16 3.31; H14 -0.99 -2.60 4.13; C15 0.36 -2.60 2.48; H16 1.22 -3.21 2.78; H17 0.22 -3.49 1.17; C18 0.73 -1.23 2.29; H19 1.82 -1.07 2.31; Cu(s) -0.99 0.16 0.20; Cu(s) -2.27 -2.12 0.18; Cu(s) 0.39 -2.11 0.16; Cu(s) -0.92 -4.33 -0.02"}}, "run_times": ["a search for a fragment's poses with the learned potential PET-MAD (83 atoms): 756 s on 16 vCPUs (Intel Xeon).", "a search for a step's saddles with the learned potential PET-MAD (83 atoms): 1,350 s on 16 vCPUs (AMD EPYC).", "rev-vdW-DF2 search for a saddle and its ends in our DFT code, with the learned potential PET-MAD choosing the steps (83 atoms): 3,191 s on 16 vCPUs (Intel Xeon).", "rev-vdW-DF2 relaxation of a slab in our DFT code (64 atoms): 33 s on 16 vCPUs (AMD EPYC).", "rev-vdW-DF2 single point on a slab in our DFT code, with a search for lower electronic states, 3 runs (64 to 83 atoms): 22 to 376 s each on 16 vCPUs (AMD EPYC).", "r²SCAN+rVV10 single point on a slab in our DFT code, with a search for lower electronic states, 2 runs (64 to 83 atoms): 210 to 262 s each on 16 vCPUs (AMD EPYC).", "optB88-vdW single point on a slab in our DFT code, with a search for lower electronic states, 2 runs (64 to 83 atoms): 73 to 153 s each on 16 vCPUs (Intel Xeon).", "RPBE single point on a slab in our DFT code, with a search for lower electronic states, 2 runs (64 to 83 atoms): 50 to 56 s each on 16 vCPUs (AMD EPYC, Intel Xeon).", "searches for saddles and their ends with a learned potential, and not DFT (83 atoms): 7 s on one shared H100.", "rev-vdW-DF2 force constants of an adsorbate by finite differences in our DFT code, 4 runs (83 atoms): 611 to 1,606 s each on 16 vCPUs (AMD EPYC, Intel Xeon)."]}